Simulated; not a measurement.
{"formula": "C28H20Br2HgN8O2", "space_group": "P-1", "property": "refractive index and optical absorption", "method": {"name": "r²SCAN+rVV10 by independent particles, moved to HSE06's gap, without excitons, local fields, phonons or spin–orbit coupling", "program": "dft", "known_error": "In our tests on 54 crystals with direct gaps over 1.2 eV, it missed the refractive index measured below the gap by 3% on average, while Abbe numbers were about a quarter too high, and absorption near the edge was often only half the measured."}, "notes": ["Local fields would lower the index and the absorption most for light polarised perpendicular to its chains. If p, d or f levels of Hg form a band edge, spin–orbit coupling mixes them, which can brighten a weak or forbidden transition, though not one that parity forbids, and can shrink the spread between polarisations.", "The onsets share the error of HSE06's gap. In our tests on 150 semiconductors to which it gave 1 to 4 eV, HSE06 missed the measured gap by 0.3 eV on average, and was up to about 1 eV too narrow in ionic ones.", "Coordinates of k are in the reciprocal axes of the conventional cell.", "The remaining notes are on the crystal's structure and ground state.", "The gap in r²SCAN+rVV10 is typically 20 to 30% too narrow, by our tests."], "caution": "The crystal's structure or ground state is in some doubt; see the notes after the results.", "values": {"refractive_index_at_long_wavelengths": 1.96, "electronic_permittivity": 3.84, "refractive_index_at_589_nm": 2.09, "refractive_index_at_589_nm_by_polarisation": {"at 30° from a": 1.67, "at 31° from b": 2.08, "at 31° from c": 2.44}, "birefringence_at_long_wavelengths": 0.58, "birefringence_at_589_nm": 0.773, "abbe_number": null, "onset_of_direct_absorption_at_1_per_μm_eV": 2.5, "onset_above_band_gap_eV": 0.0, "onset_of_direct_absorption_at_10_per_μm_eV": 3.53, "direct_absorption_at_589_nm_per_μm": 0, "efficiency_of_an_ideal_solar_cell_0.5_μm_thick_by_direct_absorption_percent": 12.2}, "structure": {"cell": {"a": 3.8, "b": 12.009, "c": 14.173, "alpha": 99.27, "beta": 90.89, "gamma": 90.61}, "sites": [["Hg", "1a", 0, 0, 0], ["C", "2i", -0.0024, 0.8959, 0.6616], ["C", "2i", 0.0158, 0.5637, 0.8015], ["C", "2i", 0.0369, 0.4776, 0.7216], ["C", "2i", 0.0421, 0.3037, 0.5709], ["C", "2i", 0.0741, 0.0953, 0.2415], ["C", "2i", 0.1016, 0.6321, 0.2733], ["C", "2i", 0.1281, 0.2075, 0.4042], ["C", "2i", 0.1332, 0.458, 0.1156], ["C", "2i", 0.1922, 0.4943, 0.6354], ["C", "2i", 0.1998, 0.4078, 0.5597], ["C", "2i", 0.1856, 0.0793, 0.7841], ["C", "2i", 0.2459, 0.6524, 0.1865], ["C", "2i", 0.2612, 0.5671, 0.1095], ["C", "2i", 0.2711, 0.0676, 0.6877], ["O", "2i", 0.3143, 0.2773, 0.3738], ["N", "2i", 0.0174, 0.2131, 0.4955], ["N", "2i", 0.0203, 0.9971, 0.8191], ["N", "2i", 0.1011, 0.717, 0.3494], ["N", "2i", 0.177, 0.9758, 0.6264], ["H", "2i", 0.1246, 0.8547, 0.4912], ["H", "2i", 0.1226, 0.6467, 0.7965], ["H", "2i", 0.1495, 0.3911, 0.0546], ["H", "2i", 0.2079, 0.1627, 0.2131], ["H", "2i", 0.2536, 0.1546, 0.8344], ["H", "2i", 0.3055, 0.5762, 0.63], ["H", "2i", 0.3144, 0.4175, 0.4924], ["H", "2i", 0.3432, 0.7363, 0.1818], ["H", "2i", 0.3736, 0.5843, 0.0435], ["H", "2i", 0.4214, 0.1331, 0.661], ["Br", "2i", 0.5657, 0.1709, 0.0259]], "relaxed_in": "r²SCAN+rVV10", "starting_structure": "a measured one from the Crystallography Open Database"}, "ground_state": {"method": "r²SCAN+rVV10", "program": "dft", "energy_above_hull_meV_per_atom": 231, "magnetic_order": "none"}, "notes_on_the_results": {"notes": ["Every transition is moved up by 0.67 eV, which makes the least direct gap 2.50 eV, as in HSE06. That is also its band gap.", "The transition across r²SCAN+rVV10's least direct gap, at the zone-boundary point k = (0, 0.5, −0.5), is weak: its Kane energy 2|p|²/m is 0.31 eV, as a mean over polarisations. The first transition at that point whose mean Kane energy is 1 eV or more lies 1.12 eV higher.", "Some polarisation reaches 1 per μm at 2.50 eV, and at 3.36 eV all of them do, a spread of 0.86 eV. The first polarisation lies at 34° from c and the last at 12° from a, 82° apart.", "Up to 9 eV, the mean ε₂, smoothed by 0.1 eV, has 6 peaks, of which the lowest in energy and the most prominent are 0.81 at 2.7 eV, 3.2 at 4.1 eV, 4.8 at 4.8 eV and 3.8 at 5.5 eV.", "The mean index rises by 0.2110 from 656 to 486 nm, for an Abbe number of 5.2, which doesn't count, since the crystal absorbs at or near those wavelengths.", "Sunlight (AM1.5G) offers 6.2 mA/cm² above the band gap of 2.50 eV, of which a film 500 nm thick on a mirror, with no reflection at its front, absorbs 6.0. With only the radiative loss of a perfect absorber with that gap, a film's efficiency would be 12.2%.", "The remaining notes are on the crystal's structure and ground state.", "The crystal's relaxation moved far from the starting structure.", "Its volume ends 7% smaller than in the measured structure from which it began. The calculation leaves out thermal and zero-point expansion."]}, "run_times": {"this_property": ["HSE06 single point with band energies (61 atoms, 20 k-points, bands at 4 k-points): 88 s on 32 vCPUs (Intel Xeon).", "r²SCAN+rVV10 single point with independent-particle optics (61 atoms, 28 k-points, 14-point k-mesh for the optics, 261 bands, k·p interpolation between the k-points): 59 s on 16 vCPUs (Intel Xeon).", "r²SCAN+rVV10 single point with independent-particle optics (61 atoms, 28 k-points, 1 k-point for the optics, 80 empty bands): 41 s on 16 vCPUs (Intel Xeon).", "Together these used 74 vCPU-minutes."]}}